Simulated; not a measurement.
{"subject": "A step of wet etching: the Si–Si bond of SiH₃–SiH₃, attacked in water by NH₃, with 3 further water molecules", "context": "The cluster is a free molecule that stands for one site of silicon, with no lattice to hold it. The etchant is met in ammonia and the SC-1 clean. Clusters and etchants are crossed systematically, so this needn't be a workable etch, and one step's rate isn't a film's etch rate.", "cluster_smiles": "[SiH3:1][SiH3:2]", "etchant_smiles": "[NH3:3]", "numbered_atoms": "1 is the centre, 2 leaves it, and 3 or an atom like it attacks. Protons on N, O, S and halogens are free to move, so the names are of the starting forms.", "total_charge": 0, "method": {"search": "A learned potential (OrbMol-v2), with a correction for the solvent that we fitted to DFT, searched at random for the complexes, intermediates and saddles, with protons passing directly or by way of the other molecules. It kept only paths on which the named etchant breaks the named bond, though a water may bind the centre too, and which leave the cluster's other bonds whole. So an attack by another of the molecules, on another bond or on a capping group may be faster. Most of that search ran on a quicker network that we taught to copy the potential, which then refined the lowest. All structures are closed shells, so no path by way of radicals, or of the solid's own electrons and holes, was searched.", "structures_and_vibrations": "B3LYP-D4 in PySCF, in a C-PCM continuum of water with SMD's radii (but at least 2 Å for metals), then converged the lowest candidates, followed each saddle downhill to both its ends by relaxations in short steps, and gave the vibrations, by differences of its forces. Its basis is def2-SVP on H to F, and def2-TZVP on heavier atoms without the main groups' f functions, with diffuse functions on N, chalcogens and halogens. Every structure, vibration and energy here is from DFT or beyond. ", "energies": "Final energies are single points by PySCF, in the def2-TZVPD basis with density fitting, in SMD's continuum of water at 25 °C, with SMD18's radii for Br and I and at least 2 Å for each metal. Elements past Kr have def2's scalar-relativistic core potentials, and there is no other relativity, no spin–orbit coupling and no counterpoise correction. The second continuum is C-PCM, with 1.2 times the van der Waals radii (1.32 Å for H, and at least 2.4 Å for metals) and no surface tensions. The values in a vacuum are on the same structures. There most ions with two or more negative charges don't bind their last electrons, which only the basis holds in. CCSD(T) is a composite estimate of its basis limit in a vacuum, with ωB97M-V's solvation energy added: Hartree–Fock in quadruple zeta, MP2's correlation extrapolated from triple and quadruple zeta (both by PySCF), and Psi4's DLPNO-CCSD(T) less its local MP2 in triple zeta, with its normal cut-offs, but for a tight one on pairs and looser ones on triples. The bases are jun-cc-pV(n+d)Z for H, B to F and Al to Cl, cc-pwCVnZ for the d block, and aug-cc-pwCVnZ less its highest diffuse shell for the heavier p block, with core potentials from Cu on. The d block's outer cores and the heavier p block's d shells are correlated, and other cores are frozen. On 14 small reactions of ours, the local approximation was 0.014 eV (0.6% of their mean size) from canonical CCSD(T) on average, and at most 0.04 eV (3%), and bound every complex a little too weakly.", "charges_and_bond_orders": "Charges, Wiberg's bond orders (both in intrinsic atomic orbitals) and frontier levels are ωB97M-V's in SMD. Atoms are numbered by their lines in that point's own structure, and angles are in degrees.", "free_energies": "A free energy adds to each method's energy the zero-point and thermal terms of a rigid rotor and harmonic oscillator, with Grimme's free-rotor entropy for soft modes, at 1 mol/L. Each state is the lowest arrangement that was found for it, with no symmetry number or entropy of conformers, so values are for one bond. Changes of conformer and of hydrogen bonds, the moves of protons away from an intermediate's centre or within the reactants' and products' complexes, and a metal's uptake of water are all taken to be fast.", "barriers_and_rates": "The barrier is the largest rise in free energy along the path, from the separate reactants, their complex, or any intermediate that is reached before that rise's top. B3LYP-D4, with estimated thermal terms, judges which minima off the path are so reached. But where such a minimum seemed deep enough to raise the barrier, and its way in lay within about 30 kJ/mol of that top, ωB97M-V at 25 °C settles it for all methods. Every method's barrier is along the path that is lowest by ωB97M-V, which needn't be its own lowest. Rates are Eyring's, with no tunnelling or recrossing. The continuum is that of pure water at 25 °C at every temperature, which is a rough stand-in for a hot or concentrated bath, and its own entropy is counted in the energy. Bringing molecules together costs a gas's entropy here, so a barrier from the separate reactants probably grows too fast with temperature, by roughly 15 kJ/mol in 100 K, and these rates give no reliable activation energy."}, "known_errors": "These calculations missed their check against measurements, in every method. On 31 measured rates of molecules in water, ωB97M-V's barriers are 13 kJ/mol (17%) off on average, which is over a hundredfold in rate. It orders 49 of 53 clearly different pairs of molecules' rates rightly, but its differences are about as far off as the measured ones are large. Against 19 etch rates of Si, Ge and their compounds, each taken as one site's barrier, it's 27 kJ/mol (30%) off, and orders only 16 of 21 clear pairs rightly, so it doesn't predict selectivities. Its 22 activation energies are 30 kJ/mol (51%) too low on average. No molecule tested an oxidation, fluoride's attack on Si, or any bond of Si or Ge but Si–O, and nothing tested HfO₂, ZrO₂, a low-k film or any III–V compound but AlN. For Si–Si and Si–H bonds, ωB97M-V's barriers are 4 kJ/mol (5%) off on average against five etch rates of silicon, in baths with no oxidant. In our own tests, three new searches in place of the one, with an earlier and less thorough way of following them up, moved 102 barriers by 4 kJ/mol (6%) on average, 13 of them by over 10, and by at most 26. Converging and vibrating the structures again in a triple-zeta basis on every atom moved 21 smaller cases' barriers by 1.2 kJ/mol (1.4%) on average, and by at most 4. The forces leave out the grid's response. Adding it, on a finer grid, moved 34 structures' free energies by 0.3 kJ/mol on average (0.4% of a typical barrier), and by at most 3.", "separate_reactants": {"about": "The zero of every level is the cluster alone at 1 mol/L, and the etchant together with its waters at 1 mol/L, each in the continuum.", "cluster": {"centre": "Si1", "centre's_charge": 0.39, "centre's_neighbours": [{"atoms": "Si1–Si2", "group": "SiH₃, which leaves", "length_ang": 2.348, "bond_order": 1.01, "charge": 0.39}, {"atoms": "Si1–H3", "group": "H", "length_ang": 1.487, "bond_order": 0.96, "charge": -0.13, "angle_from_the_leaving_atom": 110}, {"atoms": "Si1–H4", "group": "H", "length_ang": 1.487, "bond_order": 0.96, "charge": -0.13, "angle_from_the_leaving_atom": 110}, {"atoms": "Si1–H5", "group": "H", "length_ang": 1.487, "bond_order": 0.96, "charge": -0.13, "angle_from_the_leaving_atom": 110}], "highest_filled_eV": -10.248, "lowest_empty_eV": 1.155}, "etchant_with_its_waters": {"molecules": "NH₃ + 3 H₂O", "highest_filled_eV": -10.594, "imaginary_modes_counted_as_real_per_cm": ["14i"]}}, "mechanism": "direct: no adduct of the new group was found to lie on the path", "lowest_path_found": [{"point": "the reactants' complex", "molecules": "Si₂H₆ + NH₃ + 3 H₂O", "free_energy_at_25_C_kJ_per_mol": {"ωB97M-V": 29.1, "PBE0-D3(BJ)": 28.2, "r²SCAN-D4": 30.0, "LC-ωPBE-D3(BJ)": 28.3, "CCSD(T)": 30.6, "ωB97M-V in C-PCM": 33.9}, "energy_without_thermal_terms_by_ωB97M-V_kJ_per_mol": -16.1, "centre": "Si1", "centre's_charge": 0.38, "centre's_neighbours": [{"atoms": "Si1–Si2", "group": "SiH₃, which leaves", "length_ang": 2.347, "bond_order": 1.01, "charge": 0.39}, {"atoms": "Si1–H7", "group": "H", "length_ang": 1.488, "bond_order": 0.96, "charge": -0.12, "angle_from_the_leaving_atom": 110}, {"atoms": "Si1–H8", "group": "H", "length_ang": 1.487, "bond_order": 0.96, "charge": -0.13, "angle_from_the_leaving_atom": 110}, {"atoms": "Si1–H9", "group": "H", "length_ang": 1.483, "bond_order": 0.96, "charge": -0.13, "angle_from_the_leaving_atom": 112}]}, {"point": "held point 1", "what": "No lower saddle was found for this part, in which Si1–N3 forms and Si1–Si2 breaks. In its place this is the structure relaxed with Si1–Si2 held apart, from which DFT falls to the bonded side when it's let go.", "force_left_on_that_bond_eV_per_ang": 0.1, "free_energy_at_25_C_kJ_per_mol": {"ωB97M-V": 138.0, "PBE0-D3(BJ)": 144.9, "r²SCAN-D4": 148.6, "LC-ωPBE-D3(BJ)": 153.4, "CCSD(T)": 147.8, "ωB97M-V in C-PCM": 147.0}, "energy_without_thermal_terms_by_ωB97M-V_kJ_per_mol": 103.5, "centre": "Si1", "centre's_charge": 0.93, "centre's_neighbours": [{"atoms": "Si1–Si2", "group": "SiH₃, which leaves", "length_ang": 4.217, "bond_order": 0.03, "charge": -0.31}, {"atoms": "Si1–N3", "group": "NH₃", "length_ang": 1.833, "bond_order": 0.66, "charge": -0.79, "hydrogen_bonds_accepted": 0, "angle_from_the_leaving_atom": 158}, {"atoms": "Si1–H7", "group": "H", "length_ang": 1.472, "bond_order": 0.95, "charge": -0.13, "angle_from_the_leaving_atom": 74}, {"atoms": "Si1–H8", "group": "H", "length_ang": 1.473, "bond_order": 0.96, "charge": -0.13, "angle_from_the_leaving_atom": 94}, {"atoms": "Si1–H9", "group": "H", "length_ang": 1.473, "bond_order": 0.95, "charge": -0.13, "angle_from_the_leaving_atom": 58}], "other_imaginary_modes_counted_as_real_per_cm": ["65i", "53i"]}, {"point": "intermediate 1", "what": "an intermediate with the bond broken and a new group on the centre", "molecules": "SiH₆N⁺ + SiH₃⁻ + 3 H₂O", "free_energy_at_25_C_kJ_per_mol": {"ωB97M-V": 128.9, "PBE0-D3(BJ)": 130.7, "r²SCAN-D4": 132.9, "LC-ωPBE-D3(BJ)": 144.9, "CCSD(T)": 140.1, "ωB97M-V in C-PCM": 130.8}, "energy_without_thermal_terms_by_ωB97M-V_kJ_per_mol": 78.8, "centre": "Si1", "centre's_charge": 0.94, "centre's_neighbours": [{"atoms": "Si1–Si2", "group": "SiH₃, which leaves", "length_ang": 4.016, "bond_order": 0, "charge": -0.29}, {"atoms": "Si1–N3", "group": "NH₃", "length_ang": 1.825, "bond_order": 0.67, "charge": -0.8, "hydrogen_bonds_accepted": 0, "angle_from_the_leaving_atom": 93}, {"atoms": "Si1–H7", "group": "H", "length_ang": 1.473, "bond_order": 0.96, "charge": -0.13, "angle_from_the_leaving_atom": 70}, {"atoms": "Si1–H8", "group": "H", "length_ang": 1.472, "bond_order": 0.95, "charge": -0.13, "angle_from_the_leaving_atom": 52}, {"atoms": "Si1–H9", "group": "H", "length_ang": 1.476, "bond_order": 0.95, "charge": -0.13, "angle_from_the_leaving_atom": 159}], "imaginary_modes_counted_as_real_per_cm": ["6i"]}, {"point": "held point 2", "what": "No clearly lower saddle was found for this part, in which Si1–O4 forms. So B3LYP-D4 held that bond at a series of lengths, and relaxed each structure from its neighbour, starting from an arrangement that the learned potential had searched for. This is that scan's highest point.", "scan's_lengths_ang": [2.07, 2.23, 2.39, 2.54, 2.7, 2.86, 3.02, 3.19, 3.35, 3.51], "scan's_B3LYP-D4_energies_above_a_minimum_with_the_bond_whole_kJ_per_mol": [14.5, 14.5, 16.4, 19.0, 21.9, 25.2, 27.9, 30.2, 32.1, 33.4], "free_energy_at_25_C_kJ_per_mol": {"ωB97M-V": 138.8, "PBE0-D3(BJ)": 142.8, "r²SCAN-D4": 145.2, "LC-ωPBE-D3(BJ)": 154.1, "CCSD(T)": 151.4, "ωB97M-V in C-PCM": 145.2}, "energy_without_thermal_terms_by_ωB97M-V_kJ_per_mol": 91.4, "centre": "Si1", "centre's_charge": 0.93, "centre's_neighbours": [{"atoms": "Si1–Si2", "group": "SiH₃, which leaves", "length_ang": 4.142, "bond_order": 0, "charge": -0.28}, {"atoms": "Si1–N3", "group": "NH₃", "length_ang": 1.839, "bond_order": 0.65, "charge": -0.79, "hydrogen_bonds_accepted": 0, "angle_from_the_leaving_atom": 119}, {"atoms": "Si1–O4", "group": "OH₂", "length_ang": 3.507, "bond_order": 0, "charge": -0.81, "hydrogen_bonds_accepted": 0, "angle_from_the_leaving_atom": 59}, {"atoms": "Si1–H7", "group": "H", "length_ang": 1.471, "bond_order": 0.96, "charge": -0.13, "angle_from_the_leaving_atom": 56}, {"atoms": "Si1–H8", "group": "H", "length_ang": 1.474, "bond_order": 0.95, "charge": -0.12, "angle_from_the_leaving_atom": 136}, {"atoms": "Si1–H9", "group": "H", "length_ang": 1.471, "bond_order": 0.96, "charge": -0.13, "angle_from_the_leaving_atom": 58}]}, {"point": "intermediate 2", "what": "an intermediate with the bond broken and a new group on the centre", "molecules": "SiH₈NO⁺ + SiH₃⁻ + 2 H₂O", "free_energy_at_25_C_kJ_per_mol": {"ωB97M-V": 108.9, "PBE0-D3(BJ)": 112.6, "r²SCAN-D4": 111.9, "LC-ωPBE-D3(BJ)": 125.6, "CCSD(T)": 122.2, "ωB97M-V in C-PCM": 110.6}, "energy_without_thermal_terms_by_ωB97M-V_kJ_per_mol": 49.1, "centre": "Si1", "centre's_charge": 0.96, "centre's_neighbours": [{"atoms": "Si1–Si2", "group": "SiH₃, which leaves", "length_ang": 5.807, "bond_order": 0, "charge": -0.28}, {"atoms": "Si1–N3", "group": "NH₃", "length_ang": 2.011, "bond_order": 0.44, "charge": -0.76, "hydrogen_bonds_accepted": 0, "angle_from_the_leaving_atom": 145}, {"atoms": "Si1–O4", "group": "OH₂", "length_ang": 1.913, "bond_order": 0.4, "charge": -0.73, "hydrogen_bonds_accepted": 0, "angle_from_the_leaving_atom": 38}, {"atoms": "Si1–H7", "group": "H", "length_ang": 1.476, "bond_order": 0.92, "charge": -0.17, "angle_from_the_leaving_atom": 104}, {"atoms": "Si1–H8", "group": "H", "length_ang": 1.477, "bond_order": 0.92, "charge": -0.18, "angle_from_the_leaving_atom": 55}, {"atoms": "Si1–H9", "group": "H", "length_ang": 1.476, "bond_order": 0.92, "charge": -0.18, "angle_from_the_leaving_atom": 109}]}, {"point": "saddle 1", "what": "Between the two ends of its descents, H17 moves from O4 to O5 and H18 moves from O5 to Si2.", "unstable_mode_per_cm": "1165i", "that_mode_mostly_changes": ["O5–H18", "O4–H17", "O5–H17", "Si2–H18"], "free_energy_at_25_C_kJ_per_mol": {"ωB97M-V": 111.5, "PBE0-D3(BJ)": 108.2, "r²SCAN-D4": 100.5, "LC-ωPBE-D3(BJ)": 121.7, "CCSD(T)": 127.4, "ωB97M-V in C-PCM": 111.7}, "energy_without_thermal_terms_by_ωB97M-V_kJ_per_mol": 70.4, "centre": "Si1", "centre's_charge": 0.97, "centre's_neighbours": [{"atoms": "Si1–Si2", "group": "SiH₃, which leaves", "length_ang": 5.76, "bond_order": 0, "charge": -0.09}, {"atoms": "Si1–N3", "group": "NH₃", "length_ang": 2.088, "bond_order": 0.39, "charge": -0.77, "hydrogen_bonds_accepted": 0, "angle_from_the_leaving_atom": 150}, {"atoms": "Si1–O4", "group": "OH", "length_ang": 1.811, "bond_order": 0.49, "charge": -0.82, "hydrogen_bonds_accepted": 1, "angle_from_the_leaving_atom": 32}, {"atoms": "Si1–H7", "group": "H", "length_ang": 1.481, "bond_order": 0.91, "charge": -0.19, "angle_from_the_leaving_atom": 114}, {"atoms": "Si1–H8", "group": "H", "length_ang": 1.483, "bond_order": 0.9, "charge": -0.2, "angle_from_the_leaving_atom": 66}, {"atoms": "Si1–H9", "group": "H", "length_ang": 1.48, "bond_order": 0.91, "charge": -0.19, "angle_from_the_leaving_atom": 100}], "other_changing_bonds": [{"atoms": "Si2–H18", "length_ang": 1.949, "bond_order": 0.44}, {"atoms": "O4–H17", "length_ang": 1.224, "bond_order": 0.41}, {"atoms": "O5–H17", "length_ang": 1.198, "bond_order": 0.44}, {"atoms": "O5–H18", "length_ang": 1.152, "bond_order": 0.48}]}, {"point": "the products' complex", "molecules": "SiH₇NO + SiH₄ + 2 H₂O", "free_energy_at_25_C_kJ_per_mol": {"ωB97M-V": -41.5, "PBE0-D3(BJ)": -21.1, "r²SCAN-D4": -29.2, "LC-ωPBE-D3(BJ)": -31.9, "CCSD(T)": -35.6, "ωB97M-V in C-PCM": -36.7}, "energy_without_thermal_terms_by_ωB97M-V_kJ_per_mol": -87.8, "centre": "Si1", "centre's_charge": 0.97, "centre's_neighbours": [{"atoms": "Si1–Si2", "group": "SiH₄, which leaves", "length_ang": 4.146, "bond_order": 0, "charge": 0.57}, {"atoms": "Si1–N3", "group": "NH₃", "length_ang": 2.131, "bond_order": 0.37, "charge": -0.76, "hydrogen_bonds_accepted": 0}, {"atoms": "Si1–O6", "group": "OH", "length_ang": 1.775, "bond_order": 0.54, "charge": -0.87, "hydrogen_bonds_accepted": 2}, {"atoms": "Si1–H7", "group": "H", "length_ang": 1.485, "bond_order": 0.9, "charge": -0.19}, {"atoms": "Si1–H8", "group": "H", "length_ang": 1.48, "bond_order": 0.91, "charge": -0.19}, {"atoms": "Si1–H9", "group": "H", "length_ang": 1.485, "bond_order": 0.89, "charge": -0.2}], "imaginary_modes_counted_as_real_per_cm": ["14i"]}], "barrier": {"at_25_C_kJ_per_mol": {"ωB97M-V": 138.8, "PBE0-D3(BJ)": 144.9, "r²SCAN-D4": 148.6, "LC-ωPBE-D3(BJ)": 154.1, "CCSD(T)": 151.4, "ωB97M-V in C-PCM": 147.0}, "range_over_the_methods_kJ_per_mol": 15.3, "that_range_as_percent_of_ωB97M-V's_barrier": 11, "by_ωB97M-V_it_runs": "from the separate reactants to held point 2", "its_parts_by_ωB97M-V_kJ_per_mol": {"energy_in_a_vacuum": 187.2, "the_continuum": -95.9, "zero_point_energy": 3.1, "thermal_enthalpy": 0.5, "minus_T_times_entropy": 43.8}, "the_same_rise_by_the_structures'_B3LYP-D4_kJ_per_mol": 149.3}, "rates": [{"celsius": 25, "barrier_by_ωB97M-V_kJ_per_mol": 138.8, "log10_of_the_rate_per_second_with_1_mol_per_L_of_etchant": {"ωB97M-V": -11.5, "PBE0-D3(BJ)": -12.6, "r²SCAN-D4": -13.2, "LC-ωPBE-D3(BJ)": -14.2, "CCSD(T)": -13.7, "ωB97M-V in C-PCM": -13.0}, "log10_of_the_dilute_rate_constant_from_the_separate_reactants_by_ωB97M-V_L_per_mol_s": -11.5}, {"celsius": 80, "barrier_by_ωB97M-V_kJ_per_mol": 147.3, "log10_of_the_rate_per_second_with_1_mol_per_L_of_etchant": {"ωB97M-V": -8.9, "PBE0-D3(BJ)": -9.6, "r²SCAN-D4": -10.1, "LC-ωPBE-D3(BJ)": -11.2, "CCSD(T)": -10.8, "ωB97M-V in C-PCM": -9.9}}], "another_path": {"mechanism": "direct: no adduct of the new group was found to lie on the path", "points": ["the reactants' complex", "held point 1", "intermediate 1", {"point": "saddle 2", "what": "Between the two ends of its descents, H13 moves from N3 to O4 and H16 moves from O4 to Si2.", "unstable_mode_per_cm": "1262i", "that_mode_mostly_changes": ["O4–H16", "Si2–H16"], "free_energy_at_25_C_kJ_per_mol": {"ωB97M-V": 143.9, "PBE0-D3(BJ)": 138.7, "r²SCAN-D4": 132.9, "LC-ωPBE-D3(BJ)": 153.0, "CCSD(T)": 155.9, "ωB97M-V in C-PCM": 143.3}, "energy_without_thermal_terms_by_ωB97M-V_kJ_per_mol": 103.0, "centre": "Si1", "centre's_charge": 0.94, "centre's_neighbours": [{"atoms": "Si1–Si2", "group": "SiH₃, which leaves", "length_ang": 4.07, "bond_order": 0, "charge": 0.01}, {"atoms": "Si1–N3", "group": "NH₃", "length_ang": 1.816, "bond_order": 0.68, "charge": -0.81, "hydrogen_bonds_accepted": 0, "angle_from_the_leaving_atom": 89}, {"atoms": "Si1–H7", "group": "H", "length_ang": 1.476, "bond_order": 0.95, "charge": -0.13, "angle_from_the_leaving_atom": 161}, {"atoms": "Si1–H8", "group": "H", "length_ang": 1.474, "bond_order": 0.95, "charge": -0.13, "angle_from_the_leaving_atom": 72}, {"atoms": "Si1–H9", "group": "H", "length_ang": 1.474, "bond_order": 0.95, "charge": -0.13, "angle_from_the_leaving_atom": 51}], "other_changing_bonds": [{"atoms": "Si2–H16", "length_ang": 1.829, "bond_order": 0.58}, {"atoms": "N3–H13", "length_ang": 1.081, "bond_order": 0.69}, {"atoms": "O4–H16", "length_ang": 1.261, "bond_order": 0.38}]}, "the products' complex"], "barrier_at_25_C_kJ_per_mol": {"ωB97M-V": 143.9, "PBE0-D3(BJ)": 144.9, "r²SCAN-D4": 148.6, "LC-ωPBE-D3(BJ)": 153.4, "CCSD(T)": 155.9, "ωB97M-V in C-PCM": 147.0}}, "net_reaction": {"about": "That bond's reaction with the neutral reagent, between separate molecules in the continuum with no explicit water, each at 1 mol/L but for water, which is pure. Against eight measured equilibria, ωB97M-V's net reactions are 28 kJ/mol (109%) too favourable for the four in which HF replaces a borate's OH, and 6 (47%) off on average for the rest.", "smiles": "N + [SiH3][SiH3] >> N[SiH3] + [SiH4]", "free_energy_at_25_C_kJ_per_mol": {"ωB97M-V": -43.9, "PBE0-D3(BJ)": -25.7, "r²SCAN-D4": -34.0, "LC-ωPBE-D3(BJ)": -33.0, "CCSD(T)": -38.6, "ωB97M-V in C-PCM": -42.9}, "energy_without_thermal_terms_by_ωB97M-V_kJ_per_mol": -38.3}, "other_saddles_or_held_points": {"about": "These are the structures' own B3LYP-D4 energies, with no thermal terms, above the reactants' complex. None is on the paths above.", "list": [{"between": ["the reactants' complex", "an adduct"], "is_a_saddle": true, "energy_kJ_per_mol": 46.4, "changing_bonds_ang": ["Si–O 2.36", "N–H 1.13", "O–H 1.44"]}, {"between": ["an adduct", "a side reaction's product"], "is_a_saddle": false, "energy_kJ_per_mol": 68.2, "changing_bonds_ang": ["Si–Si 3.82"]}, {"between": ["intermediate 2", "an adduct"], "is_a_saddle": true, "energy_kJ_per_mol": 124.0, "changing_bonds_ang": ["Si–Si 2.87"]}, {"between": ["the reactants' complex", "an adduct"], "is_a_saddle": true, "energy_kJ_per_mol": 126.3, "changing_bonds_ang": ["Si–N 1.94", "Si–O 2.53"]}, {"between": ["the reactants' complex", "the products' complex"], "is_a_saddle": true, "energy_kJ_per_mol": 132.9, "changing_bonds_ang": ["Si–Si 3.80", "Si–O 3.27"]}]}, "starts_in_the_search": 8431, "doubts": ["Some of these results are doubtful; see the notes after them."], "series": ["Si–SiH₃, with H or SiH₃ on the centre, in which what changes is the number of SiH₃ groups on the centre", "Si–SiH₃, with H or OH on the centre, in which what changes is the number of OH groups on the centre", "Si–SiH₃, with H or F on the centre, in which what changes is the number of F groups on the centre", "MH₃–M′H₃, in which what changes is the elements M and M′", "Si–SiH₃, with H or NH₂ on the centre, in which what changes is the number of NH₂ groups on the centre", "SiH₃–SiH₃ with each etchant"], "structures_ang": {"the separate cluster": ["Si 0.959 0.636 -0.232", "Si -0.959 -0.636 0.233", "H 0.786 1.385 -1.506", "H 1.211 1.614 0.860", "H 2.148 -0.247 -0.360", "H -1.225 -1.594 -0.873", "H -0.777 -1.407 1.492", "H -2.143 0.249 0.387"], "the reactants' complex": ["Si -1.560 -1.334 0.325", "Si -1.834 0.992 0.484", "N 1.536 -0.125 2.457", "O 1.108 1.152 -1.827", "O 2.293 -0.609 -0.127", "O -0.944 0.085 -3.333", "H -2.826 -1.954 -0.152", "H -1.240 -1.901 1.662", "H -0.473 -1.699 -0.616", "H -2.917 1.292 1.459", "H -0.590 1.652 0.951", "H -2.219 1.567 -0.831", "H 2.328 -0.140 3.104", "H 0.855 -0.800 2.813", "H 2.002 -0.451 0.828", "H -0.214 0.459 -2.783", "H 1.103 0.798 2.542", "H 1.545 0.509 -1.208", "H 1.967 -1.495 -0.345", "H -1.742 0.526 -3.008", "H 1.822 1.476 -2.397"], "held point 1": ["Si 0.393 -0.125 0.351", "Si -2.958 1.639 2.205", "N 1.877 -0.258 -0.717", "O 1.921 -2.811 -1.929", "O -2.530 -1.722 2.026", "O 1.708 1.681 -2.766", "H -0.737 -0.363 -0.563", "H 0.551 -1.169 1.377", "H 0.423 1.240 0.903", "H -2.715 2.608 1.047", "H -4.392 2.082 2.502", "H -2.288 2.488 3.287", "H 1.865 0.462 -1.483", "H 2.757 -0.125 -0.200", "H 1.932 -1.200 -1.178", "H 1.534 -3.479 -1.340", "H 1.354 -2.826 -2.717", "H -2.613 -0.724 2.073", "H -1.764 -1.920 2.587", "H 2.554 2.111 -2.973", "H 1.127 2.409 -2.493"], "intermediate 1": ["Si -1.411 1.266 1.298", "Si -2.209 -1.932 -0.996", "N 0.135 1.639 0.401", "O 0.414 -0.104 -1.772", "O 2.451 0.672 1.635", "O 2.644 -1.063 -0.470", "H -2.518 1.572 0.376", "H -1.329 -0.157 1.664", "H -1.401 2.153 2.478", "H -3.446 -1.257 -0.408", "H -2.944 -2.878 -1.946", "H -1.992 -2.936 0.135", "H 0.211 1.095 -0.498", "H 0.229 2.635 0.163", "H 0.990 1.367 0.956", "H -0.406 -0.692 -1.626", "H 0.387 0.163 -2.705", "H 2.272 0.162 2.440", "H 2.598 -0.004 0.925", "H 3.434 -0.950 -1.021", "H 1.891 -0.751 -1.029"], "held point 2": ["Si -0.482 0.520 1.574", "Si 1.229 0.943 -2.174", "N -1.339 -1.053 1.986", "O 1.107 3.499 0.625", "O 0.837 -2.335 -1.648", "O -1.392 -2.745 -0.167", "H 0.896 0.123 1.248", "H -0.582 1.350 2.788", "H -1.233 1.064 0.432", "H 0.031 1.887 -2.093", "H 1.887 1.600 -3.387", "H 2.079 1.665 -1.121", "H -1.373 -1.716 1.151", "H -2.314 -0.906 2.284", "H -0.880 -1.566 2.753", "H 1.391 2.906 -0.100", "H 0.268 3.869 0.310", "H 1.629 -2.598 -1.153", "H 0.968 -1.351 -1.829", "H -2.144 -2.566 -0.752", "H -0.583 -2.591 -0.727"], "intermediate 2": ["Si -0.807 1.394 -1.314", "Si 1.359 -2.899 1.942", "N -0.845 2.207 -3.153", "O -0.821 0.681 0.461", "O 1.440 0.809 1.830", "O -1.528 -1.813 0.716", "H -2.244 1.083 -1.426", "H 0.186 0.405 -1.783", "H -0.339 2.682 -0.764", "H 1.567 -3.650 3.255", "H 2.293 -1.728 2.291", "H 2.392 -3.670 1.123", "H -1.488 3.006 -3.212", "H -1.146 1.538 -3.870", "H 0.076 2.553 -3.444", "H -1.138 -0.280 0.567", "H 0.042 0.751 0.974", "H 1.732 -0.116 1.973", "H 2.163 1.222 1.332", "H -2.207 -1.947 1.397", "H -0.687 -2.226 1.105"], "saddle 1": ["Si -0.842 1.304 -1.314", "Si 1.966 -2.152 2.341", "N -1.061 2.134 -3.217", "O -0.660 0.658 0.368", "O 1.426 0.806 1.587", "O -1.430 -1.932 0.770", "H -2.307 1.094 -1.347", "H 0.026 0.295 -1.968", "H -0.264 2.608 -0.921", "H 0.795 -3.080 2.039", "H 2.224 -2.566 3.776", "H 3.061 -2.931 1.643", "H -1.676 2.954 -3.213", "H -1.463 1.468 -3.885", "H -0.166 2.440 -3.611", "H -0.984 -0.268 0.516", "H 0.406 0.753 0.962", "H 1.671 -0.281 1.880", "H 2.137 1.076 0.980", "H -2.179 -2.035 1.379", "H -0.677 -2.343 1.236"], "the products' complex": ["Si 1.105 -0.472 0.226", "Si -1.137 2.208 -2.006", "N 1.990 -0.630 -1.706", "O -0.469 -2.757 2.977", "O -2.388 0.186 1.759", "O 0.297 -0.397 1.804", "H 2.402 -1.015 0.703", "H 0.077 -1.382 -0.326", "H 1.047 0.980 -0.081", "H 0.059 3.076 -1.880", "H -2.103 2.834 -2.944", "H -0.736 0.880 -2.529", "H 2.250 -1.595 -1.933", "H 1.355 -0.313 -2.445", "H 2.842 -0.067 -1.787", "H -1.779 2.047 -0.679", "H -0.196 -1.905 2.557", "H -2.495 0.899 1.112", "H -1.437 -2.745 2.944", "H -1.416 0.006 1.768", "H 0.733 0.162 2.466"], "saddle 2": ["Si -0.636 -0.902 -2.064", "Si 0.658 2.794 -0.955", "N -1.100 -1.223 -0.338", "O -0.717 0.981 1.134", "O 0.959 -0.418 2.672", "O 0.900 -2.629 1.073", "H -0.730 -2.192 -2.775", "H -1.595 0.090 -2.582", "H 0.745 -0.389 -2.019", "H 0.707 4.286 -0.705", "H 2.118 2.493 -1.209", "H 0.105 2.751 -2.362", "H -1.062 -0.322 0.259", "H -2.043 -1.620 -0.239", "H -0.433 -1.883 0.136", "H -0.177 1.756 0.298", "H -1.463 1.473 1.512", "H 1.806 0.052 2.692", "H 0.341 0.172 2.150", "H 0.991 -1.879 1.716", "H 0.627 -3.391 1.605"]}, "notes_on_the_results": {"doubts": ["The highest point of the climb is held point 2, and no saddle, so the barrier is only a rough one."]}, "run_times": ["search by a learned potential (OrbMol-v2) plus a model of solvation, 4 runs (13 to 21 atoms): 112 to 923 s each on 16 vCPUs (AMD EPYC, Intel Xeon).", "convergence of saddles, with the descents to their ends, by B3LYP-D4 in C-PCM water, in PySCF, 13 runs (21 atoms): 218 to 784 s each on 4 vCPUs (AMD EPYC, Intel Xeon).", "relaxation of the lowest candidates by B3LYP-D4 in C-PCM water, in PySCF, 9 runs (4 to 21 atoms): 15 to 470 s each on 4 vCPUs (AMD EPYC, Intel Xeon).", "vibrations by B3LYP-D4 in C-PCM water, in PySCF, 8 runs (21 atoms): 165 to 423 s each on 16 vCPUs (AMD EPYC, Intel Xeon).", "def2-TZVPD single points in PySCF, in four functionals in SMD water, and in ωB97M-V also in C-PCM and a vacuum, 20 runs (4 to 21 atoms): 14 to 433 s each on 4 vCPUs (AMD EPYC, Intel Xeon).", "relaxed scan of a bond by B3LYP-D4 in C-PCM water, in PySCF (21 atoms): 326 s on 4 vCPUs (AMD EPYC).", "search by a learned potential (OrbMol-v2) plus a model of solvation, 4 runs (4 to 8 atoms): 14 to 22 s each on 4 vCPUs (AMD EPYC).", "vibrations by B3LYP-D4 in C-PCM water, in PySCF, 5 runs (4 to 13 atoms): 12 to 175 s each on 4 vCPUs (AMD EPYC)."]}